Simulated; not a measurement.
{"formula": "CdCl2", "space_group": "R-3m", "property": "the optical frequencies, with the atoms that move in each", "method": {"name": "lattice dynamics at Γ, starting from the crystal as relaxed in PBE0", "program": "our DFT code", "run_in": "PBE0", "as_run": ["Our DFT code calculated the vibrations at Γ by perturbation theory in PBE0, for the relaxed crystal."], "in_general": "The harmonic frequencies at the zone centre of the primitive cell are calculated in the ground state's own method and magnetic order, for a metal or an insulator. They leave out the longitudinal shift, anharmonicity and the rest of the zone, so they can't show that a crystal is stable. Against 15 or more crystals' measurements, r²SCAN's and HSE06's highest frequency was typically 2 or 3% off, more if soft. Our DFT code gives the force constants, or VASP the forces on displaced atoms, from which our own scripts take them. The scripts impose the crystal's symmetry and the acoustic sum rule, and find the modes."}, "notes": ["Our DFT code calculated the vibrations at Γ by perturbation theory in PBE0, for the relaxed crystal."], "values": {"lowest_optical_vibration_at_Γ_in_cm⁻¹": 123, "highest_vibration_at_Γ_without_the_longitudinal_shift_in_cm⁻¹": 216}, "structure": {"cell": {"a": 3.882, "c": 20.088}, "sites": [["Cd", "3a", 0, 0, 0], ["Cl", "6c", 0, 0, 0.2629]], "relaxed_in": "PBE0", "starting_structure": "a measured one from the Crystallography Open Database"}, "notes_on_the_results": {"notes": ["Optical vibrations at Γ in cm⁻¹, each with the element that has the largest share of its kinetic energy: 123 (×2, 100% Cl), 145 (×2, 61% Cl), 208 (61% Cl), 216 (100% Cl). In a polar crystal these are the transverse frequencies.", "Each element's frequency in cm⁻¹, if one of its atoms moved in every primitive cell, all in step, with the other atoms held, as a root mean square over sites and directions: Cd 105 and Cl 147. That leaves out the forces between an atom and its own copies, the nearest 3.9 Å away, so an atom that moved alone could be far faster. The root mean square of all the frequencies at Γ, with the three acoustic ones as zero, is 134 cm⁻¹."]}, "run_times": {"this_calculation": ["Our DFT code, PBE0 DFPT Γ-point phonons with their ground state (3 atoms, 108 k-points): 40 s on 16 vCPUs (AMD EPYC)."]}}